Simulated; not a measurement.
{"formula": "Li2Pd3B", "space_group": "P4_332", "property": "relaxed structure and ground state", "method": {"name": "r²SCAN+rVV10", "program": "dft", "in_general": "The crystal is relaxed with density functional theory in a plane-wave PAW code, using r²SCAN+rVV10, with spin. That is r²SCAN, a meta-GGA functional, with the nonlocal rVV10 term for dispersion forces. DFT starts from a learned potential's guess (PET-MAD or PET-OMat) where that lies near the starting structure, and from the starting structure too where the guess goes far. A few collinear magnetic orders are tried wherever a moment survives, and the relaxation keeps the starting symmetry unless such an order lowers it. All this is at 0 K, for perfectly ordered crystals, without zero-point energy, spin–orbit coupling or a Hubbard U."}, "structure": {"cell": {"a": 6.749}, "sites": [["Li", "8c", 0.4453, 0.4453, 0.4453], ["Pd", "12d", 0.125, 0.6939, 0.5561], ["B", "4a", 0.125, 0.125, 0.125]], "relaxed_in": "r²SCAN+rVV10", "starting_structure": "a measured one from the Crystallography Open Database", "before_relaxation": {"space_group": "P4_332", "cell": {"a": 6.753}, "sites": [["Li", "8c", 0.4428, 0.4428, 0.4428], ["Pd", "12d", 0.125, 0.6958, 0.5542], ["B", "4a", 0.125, 0.125, 0.125]]}}, "values": {"volume_Å3_per_atom": 12.81, "density_g_per_cm3": 7.43, "formation_energy_eV_per_atom": -0.42, "cohesive_energy_eV_per_atom": 4.23, "band_gap_eV": 0.0, "magnetic_order": "none"}, "measured": ["Measured at an unlisted temperature: a = 6.753 Å (Eibenstein and Jung, Journal of Solid State Chemistry, 1997; COD 1511224). The relaxed volume is 0.2% smaller. In the measured cell, the relaxed fractional coordinates put every atom within 0.03 Å of its measured place."], "notes_on_the_results": {"notes": ["Relaxed Li₂Pd₃B: space group P4_332, 24 atoms in the primitive cell, 12.81 Å³ per atom, 7.43 g/cm³", "Neighbours: Li has 3 Li at 2.57 Å and 9 Pd (3 at 2.72, 3 at 2.83 and 3 at 2.84 Å). Pd has 2 B at 2.13 Å (151° apart), 6 Li (2 at 2.72, 2 at 2.83 and 2 at 2.84 Å) and 6 Pd (4 at 2.77 and 2 at 2.99 Å). B has 6 Pd at 2.13 Å.", "Formation energy: −0.420 eV per atom, from bcc Li (space group Im-3m), fcc Pd (space group Fm-3m, ferromagnetic in r²SCAN+rVV10, unlike the real metal; the moments lower it by about 10 meV per atom) and α-rhombohedral B (space group R-3m).", "Magnetism: no moments. No lower state came from starting with parallel or opposed spins.", "Band gap (r²SCAN+rVV10): none, so it is a metal. The density of states at the Fermi level, averaged over about 0.1 eV, is 0.36 per eV per atom."]}, "run_times": {"this_calculation": ["r²SCAN+rVV10 single point, 3 runs (24 atoms): from 11 s (108 k-points, light settings) to 17 s (32 k-points, spin-polarised) on 4 vCPUs (AMD EPYC), summing to 40 s.", "r²SCAN+rVV10 single point, 8 runs: from 6 s (24 atoms, 108 k-points, spin-polarised, light settings) to 47 s (48 atoms, 54 k-points, spin-polarised, light settings) on 16 vCPUs (AMD EPYC), summing to 2.7 min.", "r²SCAN+rVV10 relaxation (24 atoms, 128 k-points, 7 steps): 20 s on 16 vCPUs (AMD EPYC).", "r²SCAN+rVV10 single point with band energies (24 atoms, 128 k-points, bands at 48 k-points): 11 s on 16 vCPUs (AMD EPYC).", "Together these used 54 vCPU-minutes."]}}